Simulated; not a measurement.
{"formula": "KMnInBr4", "space_group": "P2_1/m", "property": "orbital make-up of the electronic states", "method": {"name": "r²SCAN+U+rVV10 (U = 1.7 eV on Mn), with Löwdin's projections of the states", "program": "our DFT code", "known_error": "In our tests on eleven compounds of Cr to Ni, VASP's U, which acts on other orbitals than our DFT code's, gave the d states 1 to 9 points more of the valence edge, in one made the lowest empty state another band's, and moved the d states' centre up by up to 0.4 eV and the anion's p down by up to 0.6 in the five where those were compared, while another choice of orbitals often changes a share by 10 to 60% of itself."}, "notes": ["Our DFT code projects the states on free atoms' orbitals, made orthogonal by Löwdin's method, and our own script averages over energy, so counts and shares are approximate.", "A shell's centre is the mean energy of the middle 80% of its filled states, over all its element's atoms, and its marks are the means around their 10% and 90% points. Its count includes its share of the bonds, so a formally empty shell has one too.", "Energies are from the valence-band top, and states are counted down to −12 eV, or −17 for K 3p, In 5s, In 5p and Br 4p. A shell may have gaps between its marks, so its centre is a mean and needn't be a level. Weight in a distant band can pull a mark far out, and the centre too.", "The U lowers the filled states of the shell that it acts on and raises the empty ones, so these figures depend on its size.", "The shares of the highest filled and the lowest empty state are means over any states that are degenerate with them. Those within 0.3 eV can differ, since a flatter band nearby can outweigh that state.", "The rest of the states lies in shells that aren't named, such as most elements' outer s, or in no orbital, as between the atoms. Most metals' empty p shells aren't projected on, so their neighbours' counts and shares take in part of that weight.", "These states are calculated without spin–orbit coupling, which would split Br 4p and In 5p.", "The remaining notes are on the crystal's structure and ground state.", "In our tests on five chlorides and bromides, the gap in r²SCAN with a U was up to 1.5 eV too narrow.", "r²SCAN+U+rVV10 can choose the wrong magnetic order, or give one to a crystal that really has none."], "values": {"filled_shells": {"K 3p": {"electrons_per_atom": 6.0, "centre_eV": -12.75, "lower_mark_eV": -12.8, "upper_mark_eV": -12.7}, "Mn 3d": {"electrons_per_atom": 5.2, "centre_eV": -3.31, "lower_mark_eV": -4.1, "upper_mark_eV": -1.1}, "In 5s": {"electrons_per_atom": 2.0, "centre_eV": -2.1, "lower_mark_eV": -4.3, "upper_mark_eV": -0.2}, "In 5p": {"electrons_per_atom": 0.8, "centre_eV": null, "lower_mark_eV": null, "upper_mark_eV": -1.5}, "Br 4p": {"electrons_per_atom": 5.6, "centre_eV": -2.05, "lower_mark_eV": -3.7, "upper_mark_eV": -0.9}}, "shares_within_0.3_eV_of_the_valence_band_top_percent": {"Br 4p": 53, "In 5s": 39, "Mn 3d": 6, "the rest": 2}, "shares_within_0.3_eV_of_the_conduction_band_bottom_percent": {"In 5p": 46, "Mn 3d": 29, "Br 4p": 7, "the rest": 17}, "shares_of_the_highest_filled_state_percent": {"Br 4p": 53, "In 5s": 40, "Mn 3d": 5, "the rest": 1}, "shares_of_the_lowest_empty_state_percent": {"In 5p": 54, "Mn 3d": 13, "Br 4p": 4, "the rest": 29}}, "structure": {"cell": {"a": 7.42, "b": 7.351, "c": 8.907, "beta": 108.17}, "sites": [["K", "2e", 0.2251, 0.25, 0.0557], ["Mn", "2e", 0.7751, 0.25, 0.2026], ["In", "2e", 0.2577, 0.25, 0.5623], ["Br", "2e", 0.5801, 0.25, 0.3847], ["Br", "2e", 0.5879, 0.25, 0.9157], ["Br", "4f", -0.0095, 0.0072, 0.7396]], "relaxed_in": "r²SCAN+U+rVV10 (U = 1.7 eV on Mn)", "starting_structure": "a calculated one from the Alexandria database"}, "ground_state": {"method": "r²SCAN+U+rVV10", "program": "our DFT code", "energy_above_hull_meV_per_atom": 62, "magnetic_order": "antiferromagnetic"}, "notes_on_the_results": {"notes": ["Part of In 5p lies far down, among the s bands, which pull its lower mark down to −14.4 eV, and can pull its centre too, which comes out at −4.38 eV, so neither is given as a value.", "The highest energy at which K 3p holds most of the states is −12.67 eV, and the next band begins 8.15 eV above that."]}, "run_times": {"this_property": ["Our DFT code, r²SCAN+U+rVV10 single point with density of states (28 atoms, 3×3×3 k-mesh, 252-point k-mesh for the density of states, spin-polarised): 6.5 min on 16 vCPUs (Intel Xeon)."]}}